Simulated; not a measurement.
{"formula": "CsTaB2O6", "space_group": "Pmn2_1", "property": "Seebeck coefficient against doping and temperature", "of": {"carriers": "holes"}, "method": {"name": "Boltzmann equation at a constant relaxation time, on HSE06's bands with spin–orbit coupling, as our own script fitted them to its levels and r²SCAN's", "program": "The DFT code and BoltzTraP2 26.3.1", "known_error": "In our only tests with gaps over 1 eV in r²SCAN, on three oxides and TiCoSb, whose gaps reach 2.2 eV, it fell short of all 14 measured coefficients, typically by a third. Our checks add no k-points between the lines that a note describes, so a value can occasionally be off by several times what they show, above all where many bands cross near an edge, as in a supercell."}, "notes": ["Each mass is that of one parabolic band with as many holes and the same conductivity or Seebeck coefficient.", "The values without an axis are for grains of all orientations side by side.", "While one sign of carrier conducts, the coefficient depends on how the relaxation time changes with energy, and not on its length. The second set of values has scattering in proportion to the density of states, which in doped crystals missed measurements by more, nearly always falling short, and sometimes had the wrong sign.", "Doping only moves the Fermi level in the static crystal's bands, which is crude at 10²¹ per cm³. Phonon drag and polarons are left out, and whether the crystal can be so doped or so heated isn't calculated.", "The remaining notes are on the crystal's structure and ground state.", "In a wide-gap oxide of Ti, V, Nb, Ta, Mo or W, the gap in r²SCAN is typically 0 to 15% below the measured edge of absorption, by our tests."], "caution": "Some of these results are doubtful; see the notes after them.", "structure": {"cell": {"a": 7.606, "b": 3.91, "c": 9.834}, "sites": [["Cs", "2a", 0, -0.0164, 0], ["Ta", "2a", 0, 0.5592, 0.3852], ["B", "4b", 0.1626, 0.4938, 0.6741], ["O", "2a", 0, 0.0382, 0.3827], ["O", "2a", 0, 0.4806, 0.7402], ["O", "4b", 0.1756, 0.5334, 0.5378], ["O", "4b", 0.1914, 0.5368, 0.2517]], "relaxed_in": "r²SCAN", "starting_structure": "a measured one from the Crystallography Open Database"}, "values": {"net_doping_per_cm3": [1e+18, 1e+19, 1e+20, 1e+21], "seebeck_coefficient_microvolt_per_K": {"300 K": [726, 528, 331, 141], "600 K": [791, 593, 395, 197], "900 K": [822, 624, 425, 226]}, "seebeck_coefficient_with_scattering_by_density_of_states_microvolt_per_K": {"300 K": [677, 479, 289, 131], "600 K": [774, 576, 378, 188], "900 K": [808, 610, 411, 214]}, "seebeck_coefficient_by_axis_microvolt_per_K": {"a": {"300 K": [null, null, null, 139], "600 K": [789, 590, 392, 194], "900 K": [820, 622, 423, 224]}, "b": {"300 K": [732, 534, 337, 150], "600 K": [801, 603, 404, 207], "900 K": [831, 633, 434, 235]}, "c": {"300 K": [726, 527, 330, 139], "600 K": [789, 591, 392, 195], "900 K": [820, 621, 423, 224]}}, "conductivity_over_relaxation_time_1e18_per_ohm_m_s": {"300 K": [0.011, 0.11, 1.1, 11], "600 K": [0.011, 0.11, 1.1, 11], "900 K": [0.011, 0.11, 1.1, 11]}, "conductivity_over_relaxation_time_by_axis_1e18_per_ohm_m_s": {"a": {"300 K": [null, null, null, 11], "600 K": [0.01, 0.1, 1.0, 10], "900 K": [0.0098, 0.098, 0.98, 9.6]}, "b": {"300 K": [0.0061, 0.061, 0.61, 6.3], "600 K": [0.0065, 0.065, 0.65, 6.6], "900 K": [0.0065, 0.065, 0.65, 6.5]}, "c": {"300 K": [0.017, 0.17, 1.7, 17], "600 K": [0.017, 0.17, 1.7, 17], "900 K": [0.016, 0.16, 1.6, 16]}}, "fermi_level_below_the_valence_band_top_eV": {"300 K": [-0.15, -0.09, -0.02, 0.06], "600 K": [-0.35, -0.23, -0.11, 0.03], "900 K": [-0.57, -0.39, -0.21, -0.01]}, "conductivity_mass_in_electron_masses": {"300 K": [2.5, 2.5, 2.5, 2.5], "600 K": [2.5, 2.5, 2.5, 2.5], "900 K": [2.6, 2.6, 2.6, 2.7]}, "seebeck_mass_in_electron_masses": {"300 K": [6.1, 6.1, 6.1, 5.6], "600 K": [5.0, 5.0, 5.0, 4.7], "900 K": [4.2, 4.2, 4.2, 4.0]}, "highest_power_factor_over_relaxation_time_1e10_W_per_m_K2_s": {"300 K": 23, "600 K": 43, "900 K": 54}, "doping_at_that_power_factor_per_cm3": {"300 K": 8e+20, "600 K": 1e+21, "900 K": 1e+21}, "seebeck_coefficient_at_that_power_factor_microvolt_per_K": {"300 K": 159, "600 K": 197, "900 K": 226}, "gap_of_these_bands_eV": 4.93}, "ground_state": {"method": "r²SCAN", "program": "dft", "energy_above_hull_meV_per_atom": 0, "magnetic_order": "none"}, "notes_on_the_results": {"notes": ["The bands are r²SCAN's, corrected by a fit to HSE06's own levels at 39 k-points. Near the edges the fit misses a point that is left out of it by about 5 meV, on average.", "The bands have a gap of 4.93 eV, against a gap of 3.91 eV in r²SCAN with spin–orbit coupling.", "Within 0.3 eV of their top, the valence bands have maxima at the zone-boundary point k = (0, 0.5, 0) (one valley), at the zone-boundary point k = (0.5, 0.5, 0.5) (one valley, 0.03 eV lower) and at the zone-boundary point k = (0, 0.5, 0) (one valley, 0.06 eV lower). Here k is in the reciprocal axes of the conventional cell. Valleys with a barrier of under 15 meV between them count as one. Where two bands cross, the interpolation can make the crossing look like a valley.", "The sums count the calculated bands' states within 1.2 eV of the band edges, with BoltzTraP2's limit on the Fermi function's argument (fd._FD_XMAX) set to 60. For the second set, our script finds the mean squared velocity at each energy in bins of 0.005 meV, on up to eight randomly shifted k-meshes.", "BoltzTraP2 interpolated the bands from 739 k-points that symmetry leaves distinct, and misses further points near the edges by about 1 meV. The crystal's lattice planes lie up to 9.8 Å apart, so each k-point near a band edge was put on a line of 12 across the zone, at right angles to those planes. As a check, the sums were repeated with lines of half as many, and with a Fourier series that is smoother from one line to the next, each time with other random shifts. That changes the given tables of Seebeck coefficients and conductivities by 4% or less, with a coefficient's size taken as at least 86 μV/K and at most 500. Any that it changes by over 5%, or doesn't give, is null, as is an axis's coefficient wherever its conductivity is. So is any mass or power factor that rests on one, or itself changes by over 10%, or whose best doping isn't settled.", "The highest power factor is sought among the dopings of 10¹⁷ to 10²¹ per cm³ that give the coefficient the carriers' own sign, and leave the Fermi level within 0.5 eV of the gap. At 600 and 900 K it is still rising at one of those limits."]}, "run_times": {"this_property": ["r²SCAN+SOC single point with band energies, 6 runs (20 atoms, 36 k-points): from 15 s (bands at 9 k-points) to 71 s (bands at 88 k-points) on 16 vCPUs (AMD EPYC), summing to 5.2 min.", "Gaussian-process model of a hybrid's correction to the bands, 3 runs: 2 to 3 s each on 4 vCPUs, summing to 8 s.", "HSE06+SOC single point with band energies, 2 runs (20 atoms, 20 k-points, light settings): 3.2 min (bands at 12 k-points) and 3.8 min (bands at 18 k-points) on 16 vCPUs (AMD EPYC).", "r²SCAN+SOC single point with band energies, 4 runs (20 atoms, 36 k-points): from 86 s to 2.8 min (both of those: bands at 102 k-points) on 16 vCPUs (Intel Xeon), summing to 8.4 min.", "BoltzTraP2, band interpolation and Boltzmann transport, 3 runs (20 atoms, 32 bands): from 47 s (583 irreducible k-points) to 53 s (739 irreducible k-points) on 4 vCPUs (Intel Xeon), summing to 2.5 min.", "BoltzTraP2, band interpolation and search for valleys (20 atoms, 32 bands, 338 irreducible k-points): 5 s on 4 vCPUs (Intel Xeon).", "Together these used 5.7 vCPU-hours."]}}